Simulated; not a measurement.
{"formula": "KCrAlH6", "space_group": "P-6m2", "property": "band gap", "method": {"name": "HSE06, without phonons or spin–orbit coupling", "program": "dft", "known_error": "In our tests on 44 magnetic insulators of 3d metals, HSE06 missed the measured gap, mostly an edge of absorption, by 0.7 eV on average, and was usually too wide."}, "notes": ["Whether the gap is direct is judged in the zone of the magnetic cell, which is twice as large as the crystal's primitive cell and folds its bands.", "HSE06 can open a false gap in a magnetic chalcogenide, pnictide or intermetallic compound of V, Cr, Fe, Co or Ni that is really a metal, or make a real gap far too wide: in one of our tests three times the measured one.", "The remaining notes are on the crystal's structure and ground state.", "r²SCAN can choose the wrong magnetic order, or give one to a crystal that really has none."], "caution": "The crystal's structure or ground state is in some doubt; see the notes after the results.", "values": {"band_gap_eV": 1.26, "gap_type": "direct", "least_direct_gap_eV": 1.26}, "structure": {"cell": {"a": 4.525, "c": 5.492}, "sites": [["K", "1a", 0, 0, 0], ["Cr", "1d", "1/3", "2/3", 0.5], ["Al", "1f", "2/3", "1/3", 0.5], ["H", "6n", 0.4892, 0.5108, 0.2899]], "relaxed_in": "r²SCAN", "starting_structure": "a calculated one from the Alexandria database"}, "ground_state": {"method": "r²SCAN", "program": "dft", "energy_above_hull_meV_per_atom": 27, "band_gap_eV": 0.15, "magnetic_order": "antiferromagnetic"}, "notes_on_the_results": {"notes": ["The remaining notes are on the crystal's structure and ground state.", "Calculated moments can open a gap as narrow as this crystal's in one that is really a metal, as r²SCAN's do in TaSe₂, though a real gap may also be wider."]}, "run_times": {"this_property": ["HSE06 single point with band energies (18 atoms, 50 k-points, bands at 4 k-points, spin-polarised): 23 s on 16 vCPUs (Intel Xeon)."]}}